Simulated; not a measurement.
{"step": "SiH2I2* → SiHI2* + H*", "covered_by": "(EtCp)*, 5 in the cell, or 3.4 a nm²", "abbreviations": {"EtCp": "ethylcyclopentadienyl, C7H9"}, "face": "CoSi₂(111)", "about": "Part of a network of reactions for the thermal atomic layer deposition of CoSi2 on itself. The slab was cut from the crystal at rev-vdW-DF2's lattice (a = 5.349 Å), and is 10.7 Å thick, with its lowest 50% of atoms held and Si outermost. In rev-vdW-DF2 it had the lowest surface energy of 18 endings of 9 low-index faces that aren't polar, each in its smallest cell, at chemical potentials midway between those of the film's equilibria with its two neighbouring solids. In rev-vdW-DF2's tests of this slab with Cl, CO and an adatom, a finer k-mesh than the energies' moved an energy of adsorption by up to 0.02 eV (1.6%), a wider cell (where the site was the same) by 0.01 eV (1.2%), and more held layers by 0.09 eV (7.5%), where the percentages are of those energies' mean size.", "method": "Plane-wave PAW DFT in our DFT code. rev-vdW-DF2 made the structures and vibrations, from starts that learned potentials proposed, and r²SCAN+rVV10, optB88-vdW and RPBE are single points on those structures. optB88-vdW is close kin to rev-vdW-DF2, so their agreement shows little. RPBE has no dispersion, so it binds large fragments too weakly, to the slab and to each other. A star marks what is adsorbed. Energies are electronic, with no zero-point energy unless they say so. PET-MAD ran with D3 dispersion. The slab is Co48Si96, with its lowest 72 atoms held, in a cell of 1.49 nm² by 30 Å, with a dipole correction. Its k-mesh is 2×2 shifted for structures and 3×3 shifted for energies, which are extrapolated from a Gaussian smearing of 0.2 eV. Each energy had a search for lower electronic states. rev-vdW-DF2's also tested for a magnet, and the other methods have spin only where it found one. In a bond or a structure the slab's atoms are marked (s) and the layer's (l), and z is from the slab's highest atom under the layer alone. Atoms count as bonded within 1.22 times the sum of their covalent radii plus 0.1 Å, and hollows of different stacking aren't told apart. Wavenumbers are with the slab held still, so by the reduced mass the stretch of a bond to one of its atoms is too low, by up to about half where that atom is much the lighter. The layer is held still too, so the stretch of a heavy atom's bond to one of its light atoms can be several times too low. The layer's copies are spectators, and whatever the equation names is added to them. Every structure has that same count, which stay whole on the slab but are arranged anew, and its energy is taken against the layer alone, as its own search arranged it, which needn't be the lowest way. What is added can squeeze the spectators into the rest of a small cell, which can cost more than on a wide face at this coverage. Only a metal atom that is added, bare or in a complex, may bond to spectators, and not if one of its ligands is their like. Any other bond to one counts as another species, and so as another step. Whether such a layer would form, or last at a process's temperature, isn't tested here. Each reactant and product is at its lowest found, in a cell of its own with the whole layer. But SiH2I2* was sought by landing the free molecule, so a lower form may lie behind a barrier. A path may pass through such a form, and the values still count from the given one.", "the_layer_alone_in_rev-vdW-DF2": {"copies_by_their_bonds": {"C to 1 Co and 1 Si (×2); C to 1 Si": 1, "C to 1 Co and 1 Si; C to 1 Si (×2)": 1, "C to 1 Co; C to 1 Co and 1 Si; C to 1 Si": 1, "C to 1 Co; C to 1 Si (×2)": 1, "C to 1 Si": 1}}, "search": "The learned potential PET-MAD began 18 scans and 40 guesses with the bonds half made, tried tops in 112 further arrangements of the spectators, and refined the lowest. DFT tried 2 of its lowest paths, and a lower one may exist. Moves between sites, of the spectators too, are taken to be faster than the step.", "known_errors": ["Against 15 barriers of small molecules on Ru, Rh, Ir and NiAl, derived from measurements (three are those of functionals that match molecular beams, one of them RPBE), the mean absolute error was 0.41 eV (46% of the mean size) in rev-vdW-DF2, 0.50 (55%) in r²SCAN+rVV10, 0.35 (39%) in optB88-vdW and 0.16 (18%) in RPBE. On average rev-vdW-DF2 put the 7 from the gas 0.56 eV (77%) too low, the 5 splittings on the surface 0.29 eV (31%) too low and the 3 recombinations 0.28 eV (22%) too high. In rev-vdW-DF2, 29 differences between them of over 0.2 eV (0.87 on average) were 58% off, and 86% had the right sign. So rev-vdW-DF2 missed our pass mark (0.2 eV and 25%, with differences under 50% off and 85% right in sign). RPBE met it. Trends between faces are barely tested. No measured case had a halogen, a precursor or a large ligand, or was on Mo or a silicide.", "That check is of clean faces. Among spectators only two values were checked, water's binding among O on Ru and CO's barrier to burning among O on Rh (with 0.44 of a layer, against the measured 0.5), and the mean absolute error was 0.18 eV (20% of the mean size) in rev-vdW-DF2, 0.33 (37%) in r²SCAN+rVV10, 0.18 (21%) in optB88-vdW and 0.27 (30%) in RPBE. These are too few for a pass.", "A lower arrangement may exist. A fragment that is no step's reactant has seldom had such a start.", "Of 161 random states and tops on covered faces, a search twice as long from another seed found one lower by over 0.1 eV for 29 (18%), by 1.12 eV at most, and only a higher one for 25. It found one for 1 of the 2 that had none.", "In 14 random cases with no spin in the narrower cells, VASP's r²SCAN+rVV10 gave the saddles' heights over their two ends within 0.008 eV of this program's on average (1.0% of their mean size), and 0.04 eV at worst."], "outcome": "The top is a saddle that was converged on DFT's forces, with a negative curvature along its mode. DFT relaxations from its two sides gave the structures before and after it. Those could stop at 0.05 eV/Å, so either may be a shelf and no true minimum.", "top_above_the_reactants_eV": {"covered": {"rev-vdW-DF2": 1.7, "r²SCAN+rVV10": 1.89, "optB88-vdW": 1.68, "RPBE": 2.29, "range": "0.61 eV, 32% of their mean size (0.21 eV without RPBE)"}, "clean": {"rev-vdW-DF2": 0.33, "r²SCAN+rVV10": 0.27, "optB88-vdW": 0.37, "RPBE": 0.25}}, "top_above_the_free_molecule_eV": {"covered": {"rev-vdW-DF2": 1.21, "r²SCAN+rVV10": 1.38, "optB88-vdW": 1.03, "RPBE": 2.61, "range": "1.58 eV, 101% of their mean size (0.35 eV without RPBE)", "signs": "agree"}, "clean": {"rev-vdW-DF2": -0.2, "r²SCAN+rVV10": -0.27, "optB88-vdW": -0.26, "RPBE": 0.49}}, "top_above_the_products_eV": {"covered": {"rev-vdW-DF2": 2.07, "r²SCAN+rVV10": 2.43, "optB88-vdW": 2.11, "RPBE": 1.99, "range": "0.44 eV, 20% of their mean size (0.36 eV without RPBE)"}, "clean": {"rev-vdW-DF2": 1.51, "r²SCAN+rVV10": 1.68, "optB88-vdW": 1.37, "RPBE": 1.18}}, "reaction_energy_eV": {"covered": {"rev-vdW-DF2": -0.37, "r²SCAN+rVV10": -0.54, "optB88-vdW": -0.43, "RPBE": 0.3, "range": "0.84 eV, 205% of their mean size (0.17 eV without RPBE)", "signs": "differ, but only by RPBE's"}, "clean": {"rev-vdW-DF2": -1.18, "r²SCAN+rVV10": -1.42, "optB88-vdW": -1.0, "RPBE": -0.93}}, "rates": {"about": "By transition-state theory, at kT/h over the highest in free energy of the top and the two sides, with no tunnelling, diffusion or count of equivalent paths. Where two fragments meet, a constant is per site, and is to be multiplied by both coverages. The adsorbate's atoms vibrate harmonically on a rigid slab, with imaginary modes and those under 50 cm⁻¹ raised to that, which understates the entropy of what is loosely bound. They leave out the layer's own vibrations and the entropy of its arrangements.", "°C": [200, 300, 400], "forward": {"rev-vdW-DF2_zero_point_change_to_the_top_eV": -0.13, "rev-vdW-DF2_prefactor_over_the_top_at_300_°C_per_s": "3.6e+12", "log10_rate_constant_per_s": {"rev-vdW-DF2": [-4.2, -1.2, 0.9], "r²SCAN+rVV10": [-6.2, -2.9, -0.5], "optB88-vdW": [-4.0, -1.1, 1.0], "RPBE": [-10.5, -6.4, -3.5], "range": [6.5, 5.3, 4.5], "range_without_RPBE": [2.2, 1.8, 1.5]}}, "backward": {"rev-vdW-DF2_zero_point_change_to_the_top_eV": -0.1, "rev-vdW-DF2_prefactor_over_the_top_at_300_°C_per_s": "1.8e+13", "log10_rate_constant_per_s": {"rev-vdW-DF2": [-7.8, -4.0, -1.4], "r²SCAN+rVV10": [-11.6, -7.2, -4.1], "optB88-vdW": [-8.3, -4.4, -1.8], "RPBE": [-7.0, -3.4, -0.8], "range": [4.6, 3.8, 3.3], "range_without_RPBE": [3.8, 3.2, 2.7]}}, "from_the_gas": {"about": "Of an ideal gas that is trapped at every collision, and then either leaves or takes this step, on 15 sites a nm². It assumes a free way to where the path begins, which may be a ready hole in the layer, so the real chance may be orders of magnitude lower.", "collisions_per_site_and_s_at_10_Pa": [4800.0, 4400.0, 4000.0], "log10_chance_per_collision_if_the_way_in_is_free": {"rev-vdW-DF2": [-16.7, -14.4, -12.7], "r²SCAN+rVV10": [-18.5, -15.9, -14.0], "optB88-vdW": [-14.7, -12.8, -11.4], "RPBE": [-31.5, -26.6, -23.2], "range": [16.8, 13.8, 11.8], "range_without_RPBE": [3.8, 3.1, 2.6]}}}, "in_rev-vdW-DF2": {"apart": {"SiH2I2*": "it lies clear of the slab", "H*": "H to 1 Co and 1 Si", "SiHI2*": "Si to 1 Co and 1 Si"}, "along_the_path": {"before": {"eV_against_the_top_on_the_structures_mesh": -1.67, "parting_Si2–H3_Å": 1.49, "bonded": "it lies clear of the slab"}, "top": {"eV_against_the_top_on_the_structures_mesh": 0.0, "parting_Si2–H3_Å": 2.17, "bonded": "H to 1 Si"}, "after": {"eV_against_the_top_on_the_structures_mesh": -0.49, "parting_Si2–H3_Å": 4.17, "bonded": "H to 1 Si"}}, "at_the_top": {"bonds_to_the_slab_Å": {"H3–Si(s)": [1.68]}, "own_bonds_Å": {"I1–Si2": 2.55, "Si2–H4": 1.51, "Si2–I5": 2.54}, "bader_charge_e": -0.64, "bader_charges_e": {"I1": -0.45, "Si2": 1.29, "H3": -0.4, "H4": -0.62, "I5": -0.46}, "work_function_eV": {"the_layer_alone": 3.71, "with_it": 4.52}, "wavenumbers_cm-1": "162i 25 31 39 51 60 95 270 309 371 549 638 738 898 2036", "to_the_nearest_spectators_Å": ["Si2–H(l) 2.26", "Si2–H(l) 2.70", "I1–H(l) 2.84"], "structure_Å": "I1 0.00 0.00 5.51; Si2 1.27 1.28 3.71; H3 0.63 1.65 1.67; H4 2.49 0.39 3.72; I5 2.16 3.29 4.96; Si(s) 0.74 1.85 0.00; H(l) 2.44 1.72 1.83; H(l) -0.45 3.34 3.37; H(l) -1.73 -2.24 5.54"}}, "notes": ["Some of the clean face's values are from a cell of another width.", "On the clean face, the saddle's mode hardly changes the reacting Si–H distance, so it's mainly another motion, such as a turn, a slide or an approach to the slab.", "In RPBE the reactant lies above the free molecule at this structure, so barriers and rates from that state mean little there."], "doubts": ["Some of these results are doubtful; see the notes after them."], "notes_on_the_results": {"doubts": ["In rev-vdW-DF2 2 of 6 starts of SiHI2* on the clean face didn't stay as they were. The lowest of those became SiHI* + I*, 0.36 eV below the given state, which may be short-lived.", "Past the top one product has yet to bond to the surface. DFT didn't follow the rest of the way, so the barrier may be too low."]}, "run_times": ["a search for a fragment's layers with the learned potential PET-MAD (272 atoms): 11,290 s on 16 vCPUs (AMD EPYC).", "anneals by molecular dynamics, and relaxations with a learned potential, and not DFT (224 atoms): 123 s on one shared H100.", "relaxations with a learned potential, and not DFT (224 atoms): 2 s on one shared H100.", "rev-vdW-DF2 relaxation of a slab in our DFT code, 4 runs (224 atoms): 333 to 843 s each on 16 vCPUs (AMD EPYC, Intel Xeon).", "rev-vdW-DF2 single point on a slab in our DFT code, with a search for lower electronic states, 3 runs (224 to 229 atoms): 294 to 541 s each on 32 vCPUs (AMD EPYC, Intel Xeon).", "a search for a fragment's poses with the learned potential PET-MAD (149 atoms): 952 s on 16 vCPUs (AMD EPYC).", "a search for a step's saddles with the learned potential PET-MAD, 2 runs (149 to 229 atoms): 3,096 to 4,353 s each on 16 vCPUs (AMD EPYC, Intel Xeon).", "a search for a fragment's poses among spectators with the learned potential PET-MAD (229 atoms): 1,988 s on 16 vCPUs (Intel Xeon).", "rev-vdW-DF2 search for a saddle and its ends in our DFT code, with the learned potential PET-MAD choosing the steps (229 atoms): 2,582 s on 16 vCPUs (AMD EPYC).", "r²SCAN+rVV10 single point on a slab in our DFT code, with a search for lower electronic states, 2 runs (224 to 229 atoms): 232 to 254 s each on 32 vCPUs (AMD EPYC).", "optB88-vdW single point on a slab in our DFT code, with a search for lower electronic states, 2 runs (224 to 229 atoms): 71 to 72 s each on 32 vCPUs (AMD EPYC).", "RPBE single point on a slab in our DFT code, with a search for lower electronic states, 2 runs (224 to 229 atoms): 40 to 74 s each on 32 vCPUs (AMD EPYC, Intel Xeon).", "rev-vdW-DF2 single point on a slab in our DFT code, with a search for lower electronic states (224 atoms): 77 s on 16 vCPUs (Intel Xeon).", "rev-vdW-DF2 force constants of an adsorbate by finite differences in our DFT code (229 atoms): 822 s on 16 vCPUs (AMD EPYC)."]}